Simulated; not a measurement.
{"material": "amorphous SiO₂/largely crystalline HfO₂ with an oxide layer of Eu, at 3.6×10¹⁴ cations/cm²", "family": "thinner and thicker dipole layers between amorphous silica and largely crystalline hafnia", "design": {"dopant": "Eu", "codopant": null, "share": 50, "cations": 4}, "added_cations_1e14_per_cm2": {"Eu": 3.63}, "method": "Learned potentials made this structure. NEP89 quenched the two films, and PET-MAD relaxed them, and then, with every mass set to 25 u, melted the middle of the stack at 5000 K, held it at 3200 K for 4.5 ps, cooled it to 1400 K in 9 ps and then to 100 K, and relaxed it. r²SCAN in VASP at 420 eV (PAW, Γ point, dipole correction) then relaxed it for up to 12 steps, towards 0.12 eV/Å. Atoms tagged 0 stayed where the potentials put them, and those tagged 2 moved as one body. A threshold shift is the vacuum step of a blank, which is the same stack with a layer of HfO₂, less this stack's. The learned potential is poor for open 4f shells, so it melted Y in place of Eu, and only the DFT relaxation tells the two apart. There Eu is trivalent, with its 4f electrons held in the core, so their levels are left out of the gap. Our DFT code has no PAW file of Eu, Gd or Yb with 4f in the core, so VASP calculated these cells. The undoped ones are our DFT code's. The blank's layer has as many cations as this one. What HSE06 adds to the blank is taken from a blank with eight. No cell was tested for whether bonds still join the silica to the hafnia.", "check_against_measurements": "At this dose the method failed its check. With La, Al and Y, mean shifts from the blank were 0.165 V off, where predicting no shift gives 0.166, though the three came out in the measured order. From the stack with no layer, which wasn't the check's zero, they were 0.05 V off. The measured values were interpolated or scaled from other doses, and the other elements and quantities are unchecked at this one. No measured shift was compared for Eu.", "limits": "There is no silicon channel, gate metal or fixed charge, and the layer was put at the interface by hand. The potentials have no explicit long-range electrostatics. PET-MAD's energies favour large dipoles more than r²SCAN's do, so it probably exaggerates differences between layers. The slab's free faces can set its gap. The melt's height is fixed by an assumed volume for each oxide, which the added thickness mostly repeats.", "note": "This is one small glass. Its step scatters from glass to glass by 0.6 to 1.2 V, depending on the layer, so only the mean of many is a prediction. A state's shares are of its weight inside VASP's PAW spheres, and another division would give other shares.", "zero_of_the_shifts": "The blank only adds HfO₂ to HfO₂, which should shift nothing, yet its vacuum step lies 0.21 ± 0.05 V from that of the stack with no layer, for an unknown cause. So the zero of these shifts is unsure by about that much, and those from the blank were mostly more negative than the measured ones.", "threshold_shift_of_all_cells_V": {"mean": -0.26, "standard_error": 0.078, "cells": 127, "mean_from_the_stack_with_no_layer": -0.049}, "r2SCAN": {"vacuum_step_hafnia_less_silica_eV": -2.242, "slab_gap_eV": 3.878, "highest_filled_state_shares": {"Si": 0.0, "O": 0.92, "Hf": 0.08, "Eu": 0.01}, "lowest_empty_state_shares": {"Si": 0.0, "O": 0.12, "Hf": 0.87, "Eu": 0.01}, "threshold_shift_V": -0.166, "largest_force_left_eV_per_angstrom": 0.261, "dopants": {"Eu": {"effective_coordination_number": 5.12, "oxygen_bond_angstrom": 2.299, "share_of_its_oxygens_on_Si": 0.67, "share_of_its_oxygens_on_Hf": 0.57}}, "Si_O_Si_bridges": 40, "oxygens_on_one_Si": 16, "O_O_bonds": 0}, "structure_from_the_learned_potentials": {"cell_angstrom": [10.5, 10.5, 28.0], "elements": "Si O O O O O Si O O O O O Si Si O Si O O O Si O O O Si O Si Si Si O O Si Si O Si Si Si O O O Si Si O Si O O Si O O O O O Si O Si O O O O Si O Si O Si O O O O O O O O O O O O O O O Hf Hf O O O O O Hf Hf Hf Hf O O O O O O O Hf O Hf Hf O Hf O Hf Hf O O O O O Hf O O O O O O Hf O O O Hf O O Hf Hf O Hf O O Hf O Hf Hf O Hf O O O O O O Hf Hf O O Eu O O O Eu Eu O Eu", "tags": "1101111100111111100001001000011101100010000010000010101010100010111001111112221212212121112122112122222122211121121221121211111222122122111222111111111111", "positions_angstrom": [[10.173, 2.25, 11.806], [9.854, 4.161, 14.693], [5.498, 1.942, 7.8], [3.643, 7.786, 12.538], [8.658, 1.974, 12.351], [3.397, 8.011, 9.905], [2.45, 6.759, 9.433], [9.89, 1.506, 15.034], [8.62, 5.064, 6.701], [3.021, 6.167, 8.007], [3.924, 1.25, 12.747], [9.232, 3.169, 16.985], [3.472, 8.806, 11.308], [7.146, 2.553, 12.557], [1.764, 5.103, 14.111], [6.304, 5.355, 12.599], [6.08, 6.224, 11.249], [2.45, 4.68, 5.798], [6.457, 4.384, 8.029], [3.416, 8.642, 6.262], [3.221, 0.674, 7.44], [7.982, 6.054, 9.337], [1.993, 8.897, 7.058], [6.089, 3.212, 6.978], [10.129, 6.21, 13.082], [8.752, 9.887, 7.323], [2.376, 6.126, 6.492], [6.188, 8.374, 7.812], [5.011, 3.895, 5.975], [3.974, 1.601, 9.944], [0.248, 4.813, 13.49], [4.673, 1.056, 11.35], [9.232, 0.253, 6.023], [7.164, 7.116, 10.311], [10.213, 2.951, 15.672], [0.744, 7.982, 7.584], [3.233, 3.182, 7.793], [9.786, 8.64, 7.495], [1.01, 7.479, 9.099], [7.53, 5.58, 7.816], [8.826, 3.444, 6.602], [0.48, 1.343, 7.641], [0.002, 1.269, 6.081], [3.533, 9.895, 5.231], [2.382, 5.658, 10.578], [3.462, 3.5, 6.194], [7.404, 2.807, 6.13], [4.726, 8.61, 7.195], [8.807, 0.345, 8.642], [3.287, 2.171, 5.287], [3.664, 7.244, 17.222], [3.953, 1.818, 8.342], [10.27, 9.446, 13.336], [2.821, 0.724, 5.834], [0.713, 1.188, 12.426], [9.991, 2.781, 5.674], [6.162, 1.77, 11.498], [9.069, 2.975, 8.144], [5.662, 6.98, 15.161], [6.768, 6.92, 7.394], [9.789, 1.638, 8.701], [0.836, 6.633, 6.654], [1.15, 10.198, 12.82], [7.237, 9.408, 7.149], [4.677, 9.908, 11.2], [10.237, 2.0, 10.204], [0.232, 3.713, 12.27], [3.229, 7.18, 5.58], [1.272, 0.677, 5.32], [8.098, 7.863, 11.356], [7.374, 4.175, 12.313], [6.328, 8.235, 9.433], [9.19, 5.371, 19.124], [8.92, 8.355, 18.629], [8.996, 1.839, 19.143], [10.116, 5.34, 22.72], [2.059, 5.346, 22.759], [7.628, 3.597, 20.951], [2.703, 1.875, 17.138], [0.911, 0.09, 22.34], [3.708, 3.73, 17.07], [10.154, 3.589, 20.762], [2.061, 8.839, 22.759], [6.561, 7.227, 16.533], [4.861, 5.352, 22.701], [10.493, 0.257, 18.675], [3.492, 8.844, 21.224], [7.633, 1.808, 17.51], [10.324, 3.702, 18.686], [3.7, 8.976, 19.162], [4.863, 1.851, 22.702], [1.068, 1.948, 18.62], [10.153, 7.091, 20.763], [4.902, 7.096, 20.742], [3.877, 1.939, 15.371], [6.543, 0.147, 16.994], [8.744, 5.347, 21.247], [1.023, 7.436, 16.907], [8.744, 1.847, 21.246], [0.912, 7.092, 22.341], [7.63, 7.099, 20.951], [6.152, 0.1, 22.334], [4.861, 8.849, 22.698], [10.316, 10.133, 15.365], [0.913, 3.591, 22.341], [2.373, 0.092, 20.941], [4.901, 3.595, 20.746], [6.514, 2.442, 14.063], [3.808, 5.35, 19.168], [1.055, 5.19, 18.233], [6.154, 3.598, 22.334], [6.299, 3.194, 16.741], [9.087, 0.146, 17.203], [7.301, 5.349, 22.764], [3.736, 1.785, 18.926], [2.376, 3.595, 20.944], [10.117, 8.848, 22.718], [7.634, 8.883, 17.162], [6.267, 5.316, 18.58], [2.063, 1.841, 22.759], [5.07, 8.43, 14.801], [6.154, 7.099, 22.331], [6.275, 1.85, 18.943], [1.181, 10.464, 16.909], [2.434, 8.826, 17.594], [5.149, 6.926, 18.611], [3.718, 10.429, 17.009], [3.493, 1.844, 21.227], [7.304, 1.851, 22.769], [7.626, 0.101, 20.952], [5.114, 3.736, 18.615], [7.301, 8.85, 22.765], [3.492, 5.346, 21.226], [5.109, 0.053, 18.604], [2.373, 7.094, 20.939], [8.744, 8.85, 21.245], [6.194, 8.768, 18.688], [1.225, 3.098, 16.247], [0.972, 8.913, 19.025], [4.9, 0.097, 20.746], [10.121, 1.841, 22.715], [10.152, 0.088, 20.76], [10.46, 7.01, 18.662], [5.127, 3.468, 15.131], [2.027, 9.562, 11.639], [8.788, 8.772, 15.425], [3.157, 5.742, 12.505], [4.696, 5.635, 15.379], [4.956, 4.571, 13.081], [1.847, 10.182, 14.332], [4.078, 10.41, 14.45], [2.421, 5.523, 16.477], [6.715, 6.421, 13.869], [8.784, 7.748, 13.305]]}, "structure_after_r2SCAN": {"cell_angstrom": [10.5, 10.5, 28.0], "elements": "Si O O O O O Si O O O O O Si Si O Si O O O Si O O O Si O Si Si Si O O Si Si O Si Si Si O O O Si Si O Si O O Si O O O O O Si O Si O O O O Si O Si O Si O O O O O O O O O O O O O O O Hf Hf O O O O O Hf Hf Hf Hf O O O O O O O Hf O Hf Hf O Hf O Hf Hf O O O O O Hf O O O O O O Hf O O O Hf O O Hf Hf O Hf O O Hf O Hf Hf O Hf O O O O O O Hf Hf O O Eu O O O Eu Eu O Eu", "tags": "1101111100111111100001001000011101100010000010000010101010100010111001111112221212212121112122112122222122211121121221121211111222122122111222111111111111", "positions_angstrom": [[10.408, 2.265, 11.708], [10.323, 4.194, 14.539], [5.498, 1.942, 7.8], [3.848, 8.285, 12.551], [8.897, 1.911, 12.222], [3.492, 7.766, 10.038], [2.423, 6.666, 9.439], [10.184, 1.459, 14.815], [8.62, 5.064, 6.701], [3.021, 6.167, 8.007], [4.251, 0.994, 12.592], [9.527, 3.069, 16.747], [3.573, 8.972, 11.108], [7.369, 2.439, 12.309], [2.256, 5.029, 13.854], [6.519, 5.181, 12.489], [6.072, 6.189, 11.264], [2.45, 4.68, 5.798], [6.457, 4.384, 8.029], [3.416, 8.642, 6.262], [3.221, 0.674, 7.44], [7.979, 6.023, 9.342], [1.993, 8.897, 7.058], [6.089, 3.212, 6.978], [10.66, 6.258, 12.91], [8.752, 9.887, 7.323], [2.376, 6.126, 6.492], [6.188, 8.374, 7.812], [5.011, 3.895, 5.975], [3.995, 1.777, 9.95], [0.708, 4.816, 13.29], [4.868, 1.034, 11.131], [9.232, 0.253, 6.023], [7.16, 7.09, 10.287], [10.539, 2.895, 15.453], [0.744, 7.982, 7.584], [3.233, 3.182, 7.793], [9.786, 8.64, 7.495], [1.044, 7.485, 9.111], [7.53, 5.58, 7.816], [8.826, 3.444, 6.602], [0.48, 1.343, 7.641], [0.002, 1.269, 6.081], [3.533, 9.895, 5.231], [2.378, 5.55, 10.579], [3.462, 3.5, 6.194], [7.404, 2.807, 6.13], [4.726, 8.61, 7.195], [8.807, 0.345, 8.642], [3.287, 2.171, 5.287], [4.028, 7.127, 16.965], [3.953, 1.818, 8.342], [10.395, 9.523, 13.08], [2.821, 0.724, 5.834], [1.0, 1.271, 12.346], [9.991, 2.781, 5.674], [6.388, 1.678, 11.239], [9.069, 2.975, 8.144], [6.119, 6.683, 15.066], [6.768, 6.92, 7.394], [9.789, 1.638, 8.701], [0.836, 6.633, 6.654], [1.312, 10.222, 12.595], [7.237, 9.408, 7.149], [4.743, 9.977, 10.63], [10.403, 1.979, 10.129], [0.443, 3.738, 12.093], [3.229, 7.18, 5.58], [1.272, 0.677, 5.32], [8.112, 7.813, 11.317], [7.543, 4.053, 11.99], [6.312, 8.193, 9.429], [9.544, 5.2, 18.849], [9.29, 8.301, 18.476], [9.341, 1.672, 18.873], [10.492, 5.156, 22.424], [2.434, 5.162, 22.463], [8.003, 3.414, 20.655], [3.029, 1.674, 16.885], [1.286, -0.094, 22.044], [4.038, 3.479, 16.842], [10.529, 3.406, 20.466], [2.436, 8.655, 22.463], [7.013, 7.022, 16.41], [5.236, 5.168, 22.405], [10.821, 0.072, 18.416], [3.867, 8.661, 20.928], [7.962, 1.654, 17.26], [10.699, 3.521, 18.41], [4.049, 8.805, 18.895], [5.238, 1.667, 22.406], [1.396, 1.752, 18.39], [10.528, 6.908, 20.467], [5.277, 6.913, 20.446], [4.129, 1.712, 15.133], [6.882, -0.025, 16.753], [9.12, 5.164, 20.951], [1.357, 7.256, 16.671], [9.119, 1.664, 20.95], [1.287, 6.908, 22.045], [8.005, 6.916, 20.655], [6.528, -0.084, 22.038], [5.236, 8.665, 22.402], [10.594, 10.072, 15.14], [1.288, 3.407, 22.045], [2.748, -0.092, 20.645], [5.276, 3.411, 20.45], [6.758, 2.322, 13.813], [4.166, 5.18, 18.856], [1.41, 5.045, 18.074], [6.529, 3.415, 22.038], [6.601, 2.97, 16.488], [9.407, 0.02, 16.949], [7.676, 5.166, 22.468], [4.081, 1.569, 18.661], [2.751, 3.411, 20.648], [10.492, 8.664, 22.422], [7.994, 8.75, 16.984], [6.618, 5.117, 18.334], [2.438, 1.657, 22.463], [5.515, 8.084, 14.603], [6.529, 6.915, 22.035], [6.619, 1.67, 18.694], [1.492, 10.289, 16.662], [2.757, 8.651, 17.36], [5.52, 6.739, 18.332], [4.038, 10.219, 16.753], [3.868, 1.66, 20.931], [7.679, 1.667, 22.473], [8.001, -0.083, 20.656], [5.475, 3.542, 18.337], [7.676, 8.667, 22.469], [3.867, 5.163, 20.93], [5.442, -0.127, 18.328], [2.748, 6.911, 20.644], [9.119, 8.666, 20.949], [6.529, 8.602, 18.441], [1.533, 2.966, 16.101], [1.332, 8.727, 18.78], [5.276, -0.086, 20.45], [10.496, 1.658, 22.419], [10.527, -0.096, 20.464], [10.797, 6.833, 18.404], [5.366, 3.25, 14.917], [2.08, 9.647, 11.301], [9.158, 8.622, 15.276], [3.59, 6.042, 12.26], [5.165, 5.37, 15.373], [5.155, 4.46, 13.003], [2.03, 10.034, 14.088], [4.346, 10.018, 14.205], [2.793, 5.342, 16.272], [7.116, 6.107, 13.769], [9.09, 7.636, 13.167]]}, "run_times": ["melt and quench of 2 cells with the learned potential PET-MAD, 64 runs (154 atoms): 1,886 to 5,614 s each on 4 vCPUs (AMD EPYC, Intel Xeon).", "r²SCAN relaxation in VASP, 127 runs (154 atoms): 874 to 3,984 s each on 16 vCPUs (AMD EPYC, Intel Xeon).", "HSE06 single point in VASP, 4 runs (154 atoms): 1,485 to 1,872 s each on 16 vCPUs (AMD EPYC, Intel Xeon)."]}